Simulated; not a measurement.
{"series": "Binding of F⁻, to give Sn(II) with n × fluoride, at a net charge of +2 − n", "what_changes": "the number of ligands, n", "about": "These values are gathered from the members' own records, and the series may have further members that aren't given here. A pair of members is compared in the methods that have both. The methods disagree on it if two put it in opposite orders, each by more than any stated margin, and it's otherwise too close to tell if one is within that margin. Signs are counted likewise. A percentage is null where the mean size is within the margin. Agreement between methods doesn't show that they're right.", "quantities": [{"quantity": "log₁₀ K of binding, with 12 outer waters", "methods_and_checks": ["Single points in def2-TZVPD and SMD water, with any CCSD(T) in a local approximation (DLPNO) and near its basis limit, on B3LYP-D4's structures and vibrations of the lowest forms that a learned potential proposed, at 25 °C. Any CCSD(T) has ωB97M-V's outer waters. All methods share their arrangements, which scatter by about 6 kJ/mol a solute, so small differences between members may be chance. Against 553 binding constants that were measured, or follow from measured constants, ωB97M-V's values with 12 outer waters were 2.5 powers of ten off on average (50% of their mean size), with a mean error of +1.8. The other methods' average misses were: PBE0-D3(BJ) 3.3, r²SCAN-D4 2.9, CCSD(T) 2.5 (on 131). Between like-charged cases that differ only in the ion or the ligand, the 2741 changes were off by 67% of their measured mean size, and 92% of the 1754 of a power of ten or more had the right sign. Within one oxidation state, the 2708 changes were off by 67% of their measured mean size, and 92% of the 1736 of a power of ten or more had the right sign. The check of ωB97M-V, whose marks were 2 powers of ten, 50% and 85%, was missed."], "members": [{"member": "n = 1", "note": "[Sn(H₂O)₅]²⁺ + F⁻ ⇌ [SnF(H₂O)₃]⁺ + 2 H₂O.", "ωB97M-V": 6.8, "PBE0-D3(BJ)": 7.2, "r²SCAN-D4": 6.6, "CCSD(T)": 9.5}, {"member": "n = 2", "note": "[SnF(H₂O)₃]⁺ + F⁻ ⇌ [SnF₂(H₂O)] + 2 H₂O.", "ωB97M-V": 2.8, "PBE0-D3(BJ)": 3.4, "r²SCAN-D4": 3.2, "CCSD(T)": 5.0}, {"member": "n = 3", "note": "[SnF₂(H₂O)] + F⁻ ⇌ [SnF₃]⁻ + H₂O.", "ωB97M-V": 1.9, "PBE0-D3(BJ)": 1.0, "r²SCAN-D4": 1.1, "CCSD(T)": 2.9}, {"member": "n = 4", "note": "[SnF₃]⁻ + F⁻ ⇌ [SnF₄]²⁻.", "ωB97M-V": -1.0, "PBE0-D3(BJ)": -3.7, "r²SCAN-D4": -2.1, "CCSD(T)": -1.5}], "agreement": {"margin": 0.5, "all methods": {"on_each_member's_sign": {"agree": 4, "disagree": 0}, "on_each_pair's_order": {"agree": 6, "disagree": 0}}, "PBE0-D3(BJ) against ωB97M-V": {"on_each_member's_sign": {"agree": 4, "disagree": 0}, "on_each_pair's_order": {"agree": 6, "disagree": 0}, "mean_difference": -0.65, "mean_absolute_difference_as_percent_of_the_mean_size": 36.8, "mean_absolute_difference_in_changes_between_members_as_percent_of_their_mean_size": 46.1}, "r²SCAN-D4 against ωB97M-V": {"on_each_member's_sign": {"agree": 4, "disagree": 0}, "on_each_pair's_order": {"agree": 6, "disagree": 0}, "mean_difference": -0.425, "mean_absolute_difference_as_percent_of_the_mean_size": 20.0, "mean_absolute_difference_in_changes_between_members_as_percent_of_their_mean_size": 21.0}, "CCSD(T) against ωB97M-V": {"on_each_member's_sign": {"agree": 4, "disagree": 0}, "on_each_pair's_order": {"agree": 6, "disagree": 0}, "mean_difference": 1.35, "mean_absolute_difference_as_percent_of_the_mean_size": 51.2, "mean_absolute_difference_in_changes_between_members_as_percent_of_their_mean_size": 44.4}}}, {"quantity": "log₁₀ K of binding, with no outer waters", "methods_and_checks": ["Single points in def2-TZVPD and SMD water, with any CCSD(T) in a local approximation (DLPNO) and near its basis limit, on B3LYP-D4's structures and vibrations of the lowest forms that a learned potential proposed, at 25 °C. Each species' form was chosen by ωB97M-V, allowing for outer waters, and so needn't be its lowest without them, or in another method. Against 553 binding constants that were measured, or follow from measured constants, ωB97M-V's values with no outer waters were 9.3 powers of ten off on average (185% of their mean size), with a mean error of +9.3. The other methods' average misses were: PBE0-D3(BJ) 10.0, r²SCAN-D4 10.1, LC-ωPBE-D3(BJ) 10.4, CCSD(T) 9.1 (on 188). Between like-charged cases that differ only in the ion or the ligand, the 2741 changes were off by 121% of their measured mean size, and 93% of the 1754 of a power of ten or more had the right sign. Within one oxidation state, the 2708 changes were off by 120% of their measured mean size, and 93% of the 1736 of a power of ten or more had the right sign. The check of ωB97M-V, whose marks were 2 powers of ten, 50% and 85%, was missed."], "members": [{"member": "n = 1", "note": "[Sn(H₂O)₅]²⁺ + F⁻ ⇌ [SnF(H₂O)₃]⁺ + 2 H₂O.", "ωB97M-V": 22.5, "PBE0-D3(BJ)": 22.3, "r²SCAN-D4": 23.3, "LC-ωPBE-D3(BJ)": 22.6, "CCSD(T)": 25.2}, {"member": "n = 2", "note": "[SnF(H₂O)₃]⁺ + F⁻ ⇌ [SnF₂(H₂O)] + 2 H₂O.", "ωB97M-V": 19.6, "PBE0-D3(BJ)": 19.9, "r²SCAN-D4": 20.5, "LC-ωPBE-D3(BJ)": 19.9, "CCSD(T)": 21.8}, {"member": "n = 3", "note": "[SnF₂(H₂O)] + F⁻ ⇌ [SnF₃]⁻ + H₂O.", "ωB97M-V": 16.7, "PBE0-D3(BJ)": 16.6, "r²SCAN-D4": 17.8, "LC-ωPBE-D3(BJ)": 16.5, "CCSD(T)": 17.8}, {"member": "n = 4", "note": "[SnF₃]⁻ + F⁻ ⇌ [SnF₄]²⁻.", "ωB97M-V": 1.6, "PBE0-D3(BJ)": 1.1, "r²SCAN-D4": 2.6, "LC-ωPBE-D3(BJ)": 0.4, "CCSD(T)": 1.1}], "agreement": {"margin": 0.5, "all methods": {"on_each_member's_sign": {"agree": 3, "disagree": 0, "too_close_to_tell": 1}, "on_each_pair's_order": {"agree": 6, "disagree": 0}}, "PBE0-D3(BJ) against ωB97M-V": {"on_each_member's_sign": {"agree": 4, "disagree": 0}, "on_each_pair's_order": {"agree": 6, "disagree": 0}, "mean_difference": -0.125, "mean_absolute_difference_as_percent_of_the_mean_size": 1.8, "mean_absolute_difference_in_changes_between_members_as_percent_of_their_mean_size": 3.8}, "r²SCAN-D4 against ωB97M-V": {"on_each_member's_sign": {"agree": 4, "disagree": 0}, "on_each_pair's_order": {"agree": 6, "disagree": 0}, "mean_difference": 0.95, "mean_absolute_difference_as_percent_of_the_mean_size": 6.3, "mean_absolute_difference_in_changes_between_members_as_percent_of_their_mean_size": 1.5}, "LC-ωPBE-D3(BJ) against ωB97M-V": {"on_each_member's_sign": {"agree": 3, "disagree": 0, "too_close_to_tell": 1}, "on_each_pair's_order": {"agree": 6, "disagree": 0}, "mean_difference": -0.25, "mean_absolute_difference_as_percent_of_the_mean_size": 3.0, "mean_absolute_difference_in_changes_between_members_as_percent_of_their_mean_size": 7.3}, "CCSD(T) against ωB97M-V": {"on_each_member's_sign": {"agree": 4, "disagree": 0}, "on_each_pair's_order": {"agree": 6, "disagree": 0}, "mean_difference": 1.38, "mean_absolute_difference_as_percent_of_the_mean_size": 10.8, "mean_absolute_difference_in_changes_between_members_as_percent_of_their_mean_size": 16.3}}}, {"quantity": "the product's shortest bond from the centre to that ligand, in Å", "methods_and_checks": ["B3LYP-D4 in C-PCM water, with no outer waters. Each species' form was chosen by ωB97M-V, allowing for outer waters, and so needn't be its lowest without them, or in another method."], "members": [{"member": "n = 1", "note": "In [SnF(H₂O)₃]⁺.", "B3LYP-D4": 2.04}, {"member": "n = 2", "note": "In [SnF₂(H₂O)].", "B3LYP-D4": 2.053}, {"member": "n = 3", "note": "In [SnF₃]⁻.", "B3LYP-D4": 2.079}, {"member": "n = 4", "note": "In [SnF₄]²⁻.", "B3LYP-D4": 2.103}]}]}